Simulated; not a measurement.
{"step": "CH2NH* → CH2* + NH*", "face": "Mo(111)", "about": "Part of a network of reactions for the thermal atomic layer deposition of Mo on itself. The slab was cut from the crystal at rev-vdW-DF2's lattice (a = 3.149 Å), and is 9.7 Å thick, with its lowest 50% of atoms held. In rev-vdW-DF2 its surface energy is 8% above that of the lowest face that was tried, (110). In rev-vdW-DF2's tests of this slab with Cl, CO and an adatom, a finer k-mesh than the energies' moved an energy of adsorption by up to 0.03 eV (1.5%), a wider cell (where the site was the same) by 0.010 eV (0.6%), and more held layers by 0.06 eV (3.7%), where the percentages are of those energies' mean size.", "method": "Plane-wave PAW DFT in our DFT code. rev-vdW-DF2 made the structures and vibrations, from starts that learned potentials proposed, and r²SCAN+rVV10, optB88-vdW and RPBE are single points on those structures. optB88-vdW is close kin to rev-vdW-DF2, so their agreement shows little, and RPBE has no dispersion, so it binds large fragments too weakly. A star marks what is adsorbed. Each fragment is alone in its cell on a clean face, where a film that grows is crowded and rough. Energies are electronic, with no zero-point energy unless they say so. The slab is Mo84, with its lowest 42 atoms held, in a cell of 1.20 nm² by 25 Å, with a dipole correction. Its k-mesh is 2×2 shifted for structures and 3×3 shifted for energies, which are extrapolated from a Gaussian smearing of 0.2 eV. Each energy had a search for lower electronic states. rev-vdW-DF2's also tested for a magnet, and the other methods have spin only where it found one. Wavenumbers are with the slab held still, so by the reduced mass the stretch of a bond to one of its atoms is too low, by up to about half where that atom is much the lighter. Reactants and products are each at their lowest found, and apart, from runs that aren't among those timed here. Free molecules and solids were relaxed in rev-vdW-DF2 too, in cells and meshes of their own, and each method has one cutoff for them and the slab. Atoms count as bonded within 1.22 times the sum of their covalent radii plus 0.1 Å, and hollows of different stacking aren't told apart.", "search": "The learned potential PET-MAD began 18 scans and 40 guesses with the bonds half made, and refined the lowest, which it also tried at 24 other places. Another learned potential climbed from 32 copies of the lowest tops. DFT tried 2 of the lowest paths, and a lower one may exist. Moves between sites and conformers are taken to be faster than the step. One calculator jumped between all these structures, which is the likely cause of any warning on its trajectory's energy.", "known_errors": ["Against 15 barriers of small molecules on Ru, Rh, Ir and NiAl, derived from measurements (three are those of functionals that match molecular beams, one of them RPBE), the mean absolute error was 0.41 eV (46% of the mean size) in rev-vdW-DF2, 0.50 (55%) in r²SCAN+rVV10, 0.35 (39%) in optB88-vdW and 0.16 (18%) in RPBE. On average rev-vdW-DF2 put the 7 from the gas 0.56 eV (77%) too low, the 5 splittings on the surface 0.29 eV (31%) too low and the 3 recombinations 0.28 eV (22%) too high. In rev-vdW-DF2, 29 differences between them of over 0.2 eV (0.87 on average) were 58% off, and 86% had the right sign. So rev-vdW-DF2 missed our pass mark (0.2 eV and 25%, with differences under 50% off and 85% right in sign). RPBE met it. Trends between faces are barely tested. No measured case had a halogen, a precursor or a large ligand, or was on Mo or a silicide.", "A random 162 steps were searched again on PET-MAD alone, about three times as hard and from another seed. In rev-vdW-DF2 its top was over 0.1 eV lower (about 14% of a typical barrier) in 24, and that much higher in 11. Only 10 of the lower ones were converged saddles that lead to the products, and those were at most 0.5 eV lower.", "As a test of the program alone, VASP made r²SCAN+rVV10 single points on the same structures for 1099 steps of smaller fragments without spin. Its barriers differed from our DFT code's by a mean 0.004 eV (0.6% of their mean size), and by at most 0.03."], "outcome": "The top is a saddle that was converged on DFT's forces, with a negative curvature along its mode. DFT relaxations from its two sides gave the structures before and after it. Those could stop at 0.05 eV/Å, so either may be a shelf and no true minimum.", "top_above_the_reactants_eV": {"rev-vdW-DF2": 0.9, "r²SCAN+rVV10": 0.93, "optB88-vdW": 0.92, "RPBE": 1.04, "range": "0.14 eV, 15% of their mean size (0.03 eV without RPBE)"}, "top_above_the_free_molecule_eV": {"rev-vdW-DF2": -1.48, "r²SCAN+rVV10": -1.68, "optB88-vdW": -1.41, "RPBE": -0.56, "range": "1.12 eV, 87% of their mean size (0.27 eV without RPBE)", "signs": "agree"}, "reaction_energy_eV": {"rev-vdW-DF2": -0.45, "r²SCAN+rVV10": -0.48, "optB88-vdW": -0.42, "RPBE": -0.28, "range": "0.20 eV, 49% of their mean size (0.06 eV without RPBE)", "signs": "agree"}, "rates": {"about": "By transition-state theory, at kT/h over the highest in free energy of the top and the two sides, with no tunnelling, diffusion or count of equivalent paths. Where two fragments meet, a constant is per site, and is to be multiplied by both coverages. The adsorbate's atoms vibrate harmonically on a rigid slab, with imaginary modes and those under 50 cm⁻¹ raised to that, which understates the entropy of what is loosely bound.", "°C": [200, 300, 400], "forward": {"rev-vdW-DF2_zero_point_change_to_the_top_eV": -0.12, "rev-vdW-DF2_prefactor_over_the_top_at_300_°C_per_s": "8.0e+12", "log10_rate_constant_per_s": {"rev-vdW-DF2": [4.6, 6.1, 7.1], "r²SCAN+rVV10": [4.2, 5.8, 6.9], "optB88-vdW": [4.3, 5.9, 7.0], "RPBE": [3.0, 4.8, 6.1], "range": [1.6, 1.3, 1.0], "range_without_RPBE": [0.4, 0.3, 0.2]}}, "backward": {"rev-vdW-DF2_zero_point_change_to_the_top_eV": 0.01, "rev-vdW-DF2_prefactor_over_the_top_at_300_°C_per_s": "4.3e+12", "log10_rate_constant_per_s": {"rev-vdW-DF2": [-1.8, 0.7, 2.5], "r²SCAN+rVV10": [-2.5, 0.2, 2.0], "optB88-vdW": [-1.8, 0.7, 2.5], "RPBE": [-1.5, 1.0, 2.7], "range": [1.0, 0.8, 0.7], "range_without_RPBE": [0.7, 0.5, 0.5]}}, "from_the_gas": {"about": "Of an ideal gas that is trapped at every collision, and then either leaves or takes this step, on 15 sites a nm².", "collisions_per_site_and_s_at_10_Pa": [15000.0, 14000.0, 13000.0], "log10_chance_per_collision": {"rev-vdW-DF2": [0.0, 0.0, 0.0], "r²SCAN+rVV10": [0.0, 0.0, 0.0], "optB88-vdW": [0.0, 0.0, 0.0], "RPBE": [0.0, 0.0, -0.1], "range": [0.0, 0.0, 0.1], "range_without_RPBE": [0.0, 0.0, 0.0]}}}, "in_rev-vdW-DF2": {"apart": {"CH2NH*": "C to 2 Mo; N to 2 Mo", "CH2*": "C to 3 Mo", "NH*": "N to 4 Mo"}, "along_the_path": {"before": {"eV_against_the_top_on_the_structures_mesh": -0.48, "parting_C1–N4_Å": 1.48, "bonded": "C to 1 Mo; N to 3 Mo"}, "top": {"eV_against_the_top_on_the_structures_mesh": 0.0, "parting_C1–N4_Å": 1.99, "bonded": "C to 3 Mo; H to 1 Mo; N to 3 Mo"}, "after": {"eV_against_the_top_on_the_structures_mesh": -1.11, "parting_C1–N4_Å": 3.04, "bonded": "C to 3 Mo; N to 3 Mo"}}, "at_the_top": {"bonds_to_the_slab_Å": {"C1–Mo(s)": [2.29, 2.34, 2.47], "H2–Mo(s)": [2.06], "N4–Mo(s)": [2.19, 2.23, 2.3]}, "own_bonds_Å": {"C1–H2": 1.14, "C1–H3": 1.11, "N4–H5": 1.03}, "bader_charge_e": -1.25, "bader_charges_e": {"C1": -0.47, "H2": -0.02, "H3": 0.03, "N4": -1.12, "H5": 0.34}, "work_function_eV": {"clean": 4.27, "with_it": 3.96}, "d_band_centre_of_the_bonded_atoms_when_clean_eV": -0.14, "largest_move_of_a_slab_atom_Å": 0.24, "wavenumbers_cm-1": "465i 218 238 263 388 462 499 710 854 920 1001 1339 2421 2881 3264", "structure_Å": "C1 0.00 0.00 1.13; H2 0.87 0.71 1.33; H3 -0.38 -0.24 2.14; N4 1.43 -1.38 1.03; H5 1.47 -1.67 2.02; Mo(s) -1.41 0.30 -0.64; Mo(s) -0.47 -2.02 0.06; Mo(s) 0.28 2.20 0.03; Mo(s) 1.94 -2.63 -0.69; Mo(s) 3.38 -0.62 0.06"}}, "notes": ["No barrier was sought between the gas and its adsorbed state."], "run_times": ["a search for a fragment's poses with the learned potential PET-MAD (89 atoms): 118 s on 16 vCPUs (Intel Xeon).", "a search for a step's saddles with the learned potential PET-MAD (89 atoms): 743 s on 16 vCPUs (AMD EPYC).", "rev-vdW-DF2 search for a saddle and its ends in our DFT code, with the learned potential PET-MAD choosing the steps (89 atoms): 1,137 s on 16 vCPUs (AMD EPYC).", "rev-vdW-DF2 relaxation of a slab in our DFT code (84 atoms): 71 s on 16 vCPUs (Intel Xeon).", "rev-vdW-DF2 single point on a slab in our DFT code, with a search for lower electronic states, 3 runs (84 to 89 atoms): 55 to 929 s each on 16 vCPUs (AMD EPYC, Intel Xeon).", "r²SCAN+rVV10 single point on a slab in our DFT code, with a search for lower electronic states, 2 runs (84 to 89 atoms): 183 to 277 s each on 16 vCPUs (AMD EPYC).", "optB88-vdW single point on a slab in our DFT code, with a search for lower electronic states, 2 runs (84 to 89 atoms): 81 to 116 s each on 16 vCPUs (Intel Xeon).", "RPBE single point on a slab in our DFT code, with a search for lower electronic states, 2 runs (84 to 89 atoms): 69 to 168 s each on 16 vCPUs (AMD EPYC, Intel Xeon).", "searches for saddles and their ends with a learned potential, and not DFT (89 atoms): 6 s on one shared H100.", "rev-vdW-DF2 force constants of an adsorbate by finite differences in our DFT code (89 atoms): 1,663 s on 16 vCPUs (Intel Xeon)."]}